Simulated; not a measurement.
{"material": "amorphous Ge₃₇Sb₁₉Se₄₄", "family": "selector and phase-change alloys", "design": {"base": "Se", "second": "Sb", "second_percent": 19, "third": "Ge", "third_percent": 37, "fourth": null, "fourth_percent": 0}, "nominal_atomic_percent": {"Ge": 37.0, "Sb": 19.0, "Se": 44.0}, "method": "A learned potential (a NEP) cooled 6 melts of about 100 atoms (starting temperature 1200 K) at 0.7 K/ps, under 0.3 GPa, and another, PET-MAD, annealed them. r²SCAN+rVV10 then relaxed each glass's atoms and volume at 0 K. The melts were cooled under a load, which was chosen to bring six trial glasses near their measured densities. So fast a quench leaves more disorder than a real glass has, and the composition may really crystallise or unmix. VASP then calculated the cells in r²SCAN+rVV10 at one k-point, without spin. A cell counts as relaxed if no force is over 0.15 eV/Å. A learned potential proposes how the ions follow a strain or a field, and directions in which it slides are pinned. That can leave one cell's modulus a fifth too high. The moduli are Voigt's averages, an upper bound. Neighbours are counted within 0.4 Å of the sum of their covalent radii but not across four-membered rings, and their means are over the atoms. The mean bond length averages each kind of bond's median. The formation energy is from the elements' crystals and molecules, whose runs had their own cutoff and k-meshes, with no correction. The electrons' responses are plain r²SCAN's. The spectrum is of independent electrons on a finer mesh, with the empty bands raised by HSE06's shift. Tauc's line is fitted where α is 100,000 to 400,000 per cm. The index is at 1550 nm, from that spectrum alone. The index leaves out the defects' absorption, below the Tauc gap or under 0.25 eV in r²SCAN. A nearly gapless cell's index can be a fifth from the others'.", "check_against_measurements": {"summary": "Against measurements on chalcogenide films and glasses, this method's mean error, and its root-mean-square error in a change, were: density 3% low and 4% (32 cases, and 1 with no value); Young's modulus 14% low and 20% (32 cases); index 7% high and 11% (18 cases); dielectric constant κ 4% high and 24% (8 cases, and 2 with no value); Tauc gap 22% low and 29% (27 cases). Over amorphous materials of all sorts, they were 1% high and 2% for 50 bond lengths, and 1% high and 13% for 53 coordination numbers. Between like materials the Tauc gap did no better than predicting no change. There were too few cases to judge dielectric constant κ. No formation energy or thermal conductivity was compared.", "properties": {"density": {"bar": "met", "least_change_taken_as_resolved": "10%"}, "Young's modulus": {"bar": "missed, with an error in a change of 20%, against a bar of 13% and 44% for predicting no change", "least_change_taken_as_resolved": "22%"}, "refractive index": {"bar": "missed, with an error in a change of 11%, against a bar of 3.5% and 22% for predicting no change", "least_change_taken_as_resolved": "13%"}, "mean bond length": {"bar": "missed, with an error in a change of 2.7% among films, against a bar of 2% and 22% for predicting no change", "least_change_taken_as_resolved": "4%"}, "mean coordination number": {"bar": "missed, with an error in a change of 13% (15% among films), against a bar of 10% and 69% for predicting no change", "least_change_taken_as_resolved": "17%"}}, "failed": {"Tauc gap, between like materials": "an error in a change of 29%, against a bar of 9% and 24% for predicting no change"}}, "remarks": ["Tauc's line is fitted to the cells' mean r²SCAN spectrum of independent electrons, raised by that much, where α is 100,000 to 400,000 cm⁻¹."], "density_g_per_cm3": {"mean": 5.02, "standard_error": 0.025, "cells": 6}, "youngs_modulus_gpa": {"mean": 29.667, "standard_error": 1.114, "cells": 6}, "refractive_index": {"mean": 3.907, "standard_error": 0.096, "cells": 4}, "static_dielectric_constant": {"mean": 23.891, "standard_error": 2.35, "cells": 3}, "tauc_gap_ev": {"mean": 0.712, "standard_error": 0.043, "cells": 4}, "mean_coordination": {"mean": 2.97, "standard_error": 0.021, "cells": 6}, "mean_bond_length_angstrom": {"mean": 2.542, "standard_error": 0.006, "cells": 6}, "formation_energy_ev_per_atom": {"mean": -0.085, "standard_error": 0.004, "cells": 6}, "reuss_lower_bound_on_youngs_modulus_gpa": 27.641, "neighbours": {"Ge": {"Ge": {"number": 0.964, "median_distance_angstrom": 2.493}, "Sb": {"number": 0.622, "median_distance_angstrom": 2.715}, "Se": {"number": 2.131, "median_distance_angstrom": 2.434}}, "Sb": {"Ge": {"number": 1.211, "median_distance_angstrom": 2.715}, "Sb": {"number": 0.93, "median_distance_angstrom": 2.927}, "Se": {"number": 1.053, "median_distance_angstrom": 2.646}}, "Se": {"Ge": {"number": 1.792, "median_distance_angstrom": 2.434}, "Sb": {"number": 0.455, "median_distance_angstrom": 2.646}}}, "spectrum": {"note": "Near and below the gap it includes the defect states that so fast a quench leaves.", "photon_energy_ev": [0.2, 0.7, 1.2, 1.7, 2.2, 2.7, 3.2, 3.7], "epsilon_2": [0.0, 0.392, 3.978, 8.008, 10.044, 11.624, 12.72, 12.965]}, "notes_on_the_results": {"remarks": ["Cell 1 gave no response to a field. Its Born charges missed their sum rule by over 0.1 e an atom, as a stalled run's can, and it is left out.", "HSE06's highest filled and lowest empty levels at Γ, which may be a defect's, lie 0.76, 1.03, 1.05, 0.79 eV apart in the cells. It puts the six levels on each side of the gap 0.33 eV further apart, on average, than r²SCAN does.", "The cells' own indices are 4.020, 3.745, 3.739, 4.115, and those cells' mean density is 5.023 g/cm³.", "These cells' mean spectrum absorbs at the index's wavelength (α is about 10,000 cm⁻¹), so that figure is the real part."]}, "run_times": ["melt and quench on a learned NEP in LAMMPS, and an anneal on PET-MAD-S 1.6, 6 runs (97 to 103 atoms): 877 to 1,572 s each on 4 vCPUs (AMD EPYC, Intel Xeon).", "r²SCAN+rVV10 relaxation in VASP, 6 runs (97 to 103 atoms): 334 to 1,064 s each on 16 vCPUs (AMD EPYC, Intel Xeon).", "r²SCAN response to a field in VASP, 4 runs (97 to 103 atoms): 1,670 to 3,244 s each on 16 vCPUs (AMD EPYC, Intel Xeon).", "r²SCAN+rVV10 elastic constants in VASP, 6 runs (97 to 103 atoms): 780 to 2,370 s each on 16 vCPUs (AMD EPYC, Intel Xeon).", "HSE06 levels in VASP, 4 runs (97 to 103 atoms): 118 to 219 s each on 16 vCPUs (AMD EPYC, Intel Xeon).", "r²SCAN optical spectrum in VASP, 4 runs (97 to 103 atoms): 357 to 563 s each on 16 vCPUs (Intel Xeon).", "r²SCAN+rVV10 force constants in VASP, 3 runs (97 to 103 atoms): 620 to 695 s each on 16 vCPUs (AMD EPYC, Intel Xeon)."]}